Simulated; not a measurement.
{"formula": "YZr2Sn", "space_group": "Cmcm", "property": "Mössbauer parameters", "of": {"nucleus": "119Sn"}, "method": {"name": "r²SCAN", "program": "dft", "known_error": "In our tests its isomer shifts missed 27 measured ones by 0.12 mm/s on average, and its splittings were typically a quarter off, and too large for tin(II)."}, "notes": ["The parameters are for atoms at rest. Velocities are for the γ ray of 23.87 keV. The splitting has the sign of eQVzz, for the excited level's tabulated quadrupole moment Q of −132 mb (Stone, IAEA, INDC(NDS)-0833, 2021).", "The isomer shift is against CaSnO₃ or SnO₂, from the density at the nucleus by a straight line that is fitted to the measured shifts of 27 sites. How well it ranks similar crystals hasn't been tested.", "Spin–orbit coupling is left out, which can move the gradients at and beside Sn. In our tests it moved some heavy elements' by next to nothing, and Bi's in Bi₂Se₃ by over half."], "values": {"sites": {"Sn": {"isomer_shift_mm_per_s": 1.71, "quadrupole_splitting_mm_per_s": 0.08, "Vzz_1e21_V_per_m2": -0.86, "asymmetry": 0.72, "Vzz_axis": "along b (towards a neighbouring Y)"}}}, "structure": {"cell": {"a": 4.386, "b": 21.362, "c": 4.396}, "sites": [["Y", "4c", 0, 0.1902, 0.25], ["Zr", "4c", 0, 0.5526, 0.25], ["Zr", "4c", 0, 0.9457, 0.25], ["Sn", "4c", 0, 0.3396, 0.25]], "relaxed_in": "r²SCAN", "starting_structure": "a calculated one from the Alexandria database"}, "ground_state": {"method": "r²SCAN", "program": "dft", "energy_above_hull_meV_per_atom": 0, "magnetic_order": "none"}, "notes_on_the_results": {"notes": ["By Löwdin's projections, Sn's valence shell holds 1.37 s and 3.43 p electrons, of which the p orbital along the axis of Vzz holds 1.17 electrons, and the two across it 1.13 each on average. These counts move charge from anions to cations, so they compare only between sites with like neighbours, and to about 0.03 electron. In our tests an imbalance of under 0.2 electron followed the gradient poorly. In a few test crystals an s electron was worth about +3.6 mm/s of shift, and a p electron −0.4."]}, "run_times": {"this_property": ["r²SCAN single point with electric field gradients, 2 runs (8 atoms): 12 s (900 k-points) and 16 s (1,980 k-points) on 16 vCPUs (AMD EPYC).", "r²SCAN single point (8 atoms, 480 k-points): 32 s on 4 vCPUs (AMD EPYC).", "Together these used 9.6 vCPU-minutes."]}}